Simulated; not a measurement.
{"formula": "Pb3O4", "space_group": "Pbam", "property": "Seebeck coefficient against doping and temperature", "of": {"carriers": "holes"}, "method": {"name": "Boltzmann equation at a constant relaxation time, on r²SCAN's bands with spin–orbit coupling", "program": "The DFT code and BoltzTraP2 26.3.1", "known_error": "In our only tests with gaps over 1 eV in r²SCAN, on three oxides and TiCoSb, whose gaps reach 2.2 eV, it fell short of all 14 measured coefficients, typically by a third. Our checks add no k-points between the lines that a note describes, so a value can occasionally be off by several times what they show, above all where many bands cross near an edge, as in a supercell."}, "notes": ["Each mass is that of one parabolic band with as many holes and the same conductivity or Seebeck coefficient.", "The values without an axis are for grains of all orientations side by side.", "While one sign of carrier conducts, the coefficient depends on how the relaxation time changes with energy, and not on its length. The second set of values has scattering in proportion to the density of states, which in doped crystals missed measurements by more, nearly always falling short, and sometimes had the wrong sign.", "Doping only moves the Fermi level in the static crystal's bands, which is crude at 10²¹ per cm³. Phonon drag and polarons are left out, and whether the crystal can be so doped or so heated isn't calculated.", "The remaining notes are on the crystal's structure and ground state.", "The gap in r²SCAN is typically 20 to 30% too narrow, by our tests."], "caution": "The crystal's structure or ground state is in some doubt; see the notes after the results.", "structure": {"cell": {"a": 6.951, "b": 9.947, "c": 3.449}, "sites": [["Pb", "2a", 0, 0, 0], ["Pb", "4h", 0.0069, 0.3099, 0.5], ["O", "4g", 0.1494, 0.1907, 0], ["O", "4h", 0.1561, 0.9078, 0.5]], "relaxed_in": "r²SCAN", "starting_structure": "a calculated one from the Materials Project"}, "values": {"net_doping_per_cm3": [1e+18, 1e+19, 1e+20, 1e+21], "seebeck_coefficient_microvolt_per_K": {"300 K": [422, 230, 79, 38], "600 K": [516, 320, 145, 72], "900 K": [585, 390, 208, 103]}, "seebeck_coefficient_with_scattering_by_density_of_states_microvolt_per_K": {"300 K": [374, 185, 46, -50], "600 K": [460, 264, 89, -48], "900 K": [512, 316, 129, -23]}, "seebeck_coefficient_by_axis_microvolt_per_K": {"a": {"300 K": [422, 230, 79, 39], "600 K": [516, 320, 146, 74], "900 K": [587, 391, 210, 108]}, "b": {"300 K": [425, 233, 82, 34], "600 K": [521, 325, 150, 69], "900 K": [589, 394, 211, 99]}, "c": {"300 K": [420, 228, 77, 41], "600 K": [513, 317, 142, 72], "900 K": [580, 385, 203, 98]}}, "conductivity_over_relaxation_time_1e18_per_ohm_m_s": {"300 K": [0.049, 0.48, 4.4, 25], "600 K": [0.045, 0.44, 4.1, 23], "900 K": [0.038, 0.38, 3.5, 21]}, "conductivity_over_relaxation_time_by_axis_1e18_per_ohm_m_s": {"a": {"300 K": [0.062, 0.62, 5.6, 32], "600 K": [0.057, 0.57, 5.2, 30], "900 K": [0.049, 0.48, 4.4, 27]}, "b": {"300 K": [0.032, 0.31, 3.0, 18], "600 K": [0.03, 0.3, 2.8, 16], "900 K": [0.026, 0.26, 2.4, 15]}, "c": {"300 K": [0.053, 0.52, 4.7, 24], "600 K": [0.047, 0.47, 4.3, 23], "900 K": [0.04, 0.39, 3.6, 20]}}, "undoped_seebeck_coefficient_microvolt_per_K": {"600 K": 12, "900 K": -10}, "undoped_seebeck_coefficient_with_scattering_by_density_of_states_microvolt_per_K": {"600 K": 429, "900 K": 278}, "undoped_seebeck_coefficient_by_axis_microvolt_per_K": {"a": {"600 K": 294, "900 K": 197}, "b": {"600 K": -274, "900 K": -162}, "c": {"600 K": -37, "900 K": -92}}, "undoped_conductivity_over_relaxation_time_1e18_per_ohm_m_s": {"600 K": 1.4e-05, "900 K": 0.0017}, "undoped_conductivity_over_relaxation_time_by_axis_1e18_per_ohm_m_s": {"a": {"600 K": 1.5e-05, "900 K": 0.0018}, "b": {"600 K": 1.2e-05, "900 K": 0.0014}, "c": {"600 K": 1.5e-05, "900 K": 0.0019}}, "undoped_carriers_of_each_sign_per_cm3": {"600 K": 160000000000000.0, "900 K": 2.3e+16}, "fermi_level_below_the_valence_band_top_eV": {"300 K": [-0.06, 0.01, 0.12, 0.4], "600 K": [-0.18, -0.06, 0.1, 0.37], "900 K": [-0.33, -0.15, 0.05, 0.33]}, "conductivity_mass_in_electron_masses": {"300 K": [0.58, 0.58, 0.63, 1.1], "600 K": [0.63, 0.63, 0.69, 1.2], "900 K": [0.74, 0.75, 0.81, 1.4]}, "seebeck_mass_in_electron_masses": {"300 K": [0.57, 0.57, 0.59, 1.3], "600 K": [0.6, 0.6, 0.63, 1.2], "900 K": [0.68, 0.69, 0.74, 1.2]}, "highest_power_factor_over_relaxation_time_1e10_W_per_m_K2_s": {"300 K": 3.6, "600 K": 12, "900 K": 22}, "doping_at_that_power_factor_per_cm3": {"300 K": 1e+21, "600 K": 1e+21, "900 K": 1e+21}, "seebeck_coefficient_at_that_power_factor_microvolt_per_K": {"300 K": 38, "600 K": 72, "900 K": 103}, "with_a_coefficient_of_at_least_100_microvolt_per_K": {"highest_power_factor_over_relaxation_time_1e10_W_per_m_K2_s": {"300 K": 3.1, "600 K": 8.8}, "doping_at_that_power_factor_per_cm3": {"300 K": 4e+19, "600 K": 2e+20}, "seebeck_coefficient_at_that_power_factor_microvolt_per_K": {"300 K": 137, "600 K": 101}}, "gap_of_these_bands_eV": 1.3}, "ground_state": {"method": "r²SCAN", "program": "dft", "energy_above_hull_meV_per_atom": 35, "magnetic_order": "none"}, "notes_on_the_results": {"notes": ["The bands have a gap of 1.30 eV, against a gap of 1.35 eV without spin–orbit coupling.", "Within 0.3 eV of their top, the valence bands have maxima at the zone-boundary point k = (0, 0, 0.5) (one valley). Here k is in the reciprocal axes of the conventional cell. Valleys with a barrier of under 15 meV between them count as one. Where two bands cross, the interpolation can make the crossing look like a valley.", "The sums count the calculated bands' states within 1.2 eV of the band edges, with BoltzTraP2's limit on the Fermi function's argument (fd._FD_XMAX) set to 60. For the second set, our script finds the mean squared velocity at each energy in bins of 0.005 meV, on up to eight randomly shifted k-meshes.", "BoltzTraP2 interpolated the bands from 434 k-points that symmetry leaves distinct, and misses further points near the edges by about 1 meV. The crystal's lattice planes lie up to 9.9 Å apart, so each k-point near a band edge was put on a line of 12 across the zone, at right angles to those planes. As a check, the sums were repeated with lines of half as many, and with a Fourier series that is smoother from one line to the next, each time with other random shifts. That changes the given tables of Seebeck coefficients and conductivities by 5% or less, with a coefficient's size taken as at least 86 μV/K and at most 500.", "The undoped values hang on the gap, and the coefficient above all on the assumption that electrons and holes have the same relaxation time. At 900 K the two sets disagree even in its sign, so the bands alone don't settle it. At 600 and 900 K they hold only for a perfect crystal, since a real one's defects can outnumber so few carriers. At 300 K so few carriers cross the gap that they aren't given.", "The highest power factor is sought among the dopings of 10¹⁷ to 10²¹ per cm³ that give the coefficient the carriers' own sign, and leave the Fermi level within 0.5 eV of the gap. At 300, 600 and 900 K it is still rising at one of those limits. At 300 and 600 K its coefficient is under 100 μV/K in size, so the carriers' own conduction of heat would leave a poor thermoelectric.", "The remaining notes are on the crystal's structure and ground state.", "The crystal lies 35 meV per atom above another structure of this formula, a measured one (COD 9012124) in space group P4_2/mbc."]}, "run_times": {"this_property": ["r²SCAN+SOC single point with band energies, 5 runs (14 atoms, 40 k-points): from 17 s (bands at 40 k-points) to 75 s (bands at 130 k-points) on 16 vCPUs, summing to 3.5 min.", "BoltzTraP2, band interpolation and Boltzmann transport, 3 runs (14 atoms, 7 bands): from 12 s (434 irreducible k-points) to 14 s (314 irreducible k-points) on 4 vCPUs (AMD EPYC), summing to 40 s.", "BoltzTraP2, band interpolation and search for valleys (14 atoms, 7 bands, 181 irreducible k-points): 3 s on 4 vCPUs (AMD EPYC).", "Together these used 59 vCPU-minutes."]}}